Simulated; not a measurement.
{"formula": "CsLu7Se11", "space_group": "Cmce", "property": "relaxed structure and ground state", "method": {"name": "MS2", "program": "VASP 6.6.1", "in_general": "The crystal is relaxed with density functional theory in VASP, a plane-wave PAW code, using MS2, a meta-GGA functional, with spin. DFT starts from a learned potential's guess (PET-MAD or PET-OMat) where that lies near the starting structure, and from the starting structure too where the guess goes far. A few collinear magnetic orders are tried wherever a moment survives, and the relaxation keeps the starting symmetry unless such an order lowers it. All this is at 0 K, for perfectly ordered crystals, without zero-point energy, spin–orbit coupling, a Hubbard U or long-range dispersion forces. VASP gives the energies, forces and stresses, and our own optimiser moves the atoms and the cell, with the stress corrected for the finite cutoff. In our tests, runs on one structure settled in states up to 0.17 eV per atom apart, and volumes were up to 8% too small."}, "structure": {"cell": {"a": 15.885, "b": 13.817, "c": 19.473}, "sites": [["Cs", "8f", 0, 0.0855, 0.0962], ["Lu", "8c", 0.25, 0.25, 0], ["Lu", "8d", 0.3758, 0, 0], ["Lu", "8f", 0, 0.0948, 0.6747], ["Lu", "16g", 0.1267, 0.1737, 0.3285], ["Lu", "16g", 0.2467, 0.0821, 0.8401], ["Se", "8e", 0.25, 0.2593, 0.25], ["Se", "8f", 0, 0.0753, 0.4103], ["Se", "8f", 0, 0.2389, 0.2474], ["Se", "16g", 0.1244, 0.1636, 0.5819], ["Se", "16g", 0.1278, 0.1707, 0.9169], ["Se", "16g", 0.1289, 0.002, 0.7464], ["Se", "16g", 0.2455, 0.0854, 0.4173]], "relaxed_in": "MS2", "starting_structure": "a measured one from the Crystallography Open Database", "before_relaxation": {"space_group": "Cmce", "cell": {"a": 15.849, "b": 13.858, "c": 19.509}, "sites": [["Cs", "8f", 0, 0.0869, 0.0931], ["Lu", "8c", 0.25, 0.25, 0], ["Lu", "8d", 0.3752, 0, 0], ["Lu", "8f", 0, 0.0953, 0.6754], ["Lu", "16g", 0.1266, 0.1742, 0.3281], ["Lu", "16g", 0.2456, 0.0816, 0.8405], ["Se", "8e", 0.25, 0.2606, 0.25], ["Se", "8f", 0, 0.0756, 0.4104], ["Se", "8f", 0, 0.237, 0.2459], ["Se", "16g", 0.1244, 0.1634, 0.5818], ["Se", "16g", 0.1264, 0.1703, 0.9175], ["Se", "16g", 0.1288, 0.0015, 0.7468], ["Se", "16g", 0.2468, 0.0861, 0.417]]}}, "values": {"volume_Å3_per_atom": 28.12, "density_g_per_cm3": 6.92, "formation_energy_eV_per_atom": -1.881, "band_gap_eV": 1.67, "least_direct_gap_eV": 1.79, "magnetic_order": "none"}, "measured": ["Measured at an unlisted temperature: a = 15.849 Å, b = 13.858 Å and c = 19.509 Å (Lin et al., Inorganic Chemistry, 2012; COD 4328907). The relaxed volume is 0.2% smaller. In the measured cell, the relaxed fractional coordinates put every atom within 0.07 Å of its measured place."], "notes_on_the_results": {"notes": ["Relaxed CsLu₇Se₁₁: space group Cmce, 76 atoms in the primitive cell, 28.12 Å³ per atom, 6.92 g/cm³", "Neighbours: Cs has 11 Se at 3.63 to 4.21 Å. Lu1, Lu2, Lu3 and Lu4 have 6 Se at 2.70 to 2.90 Å [LuSe₆ octahedron, angles 84 to 97°]. Lu5 has 6 Se at 2.70 to 2.84 Å and 1 Lu at 3.51 Å [LuSe₆ octahedron, angles 85 to 96°]. Se1 has 4 Lu (2 at 2.75 and 2 at 2.81 Å). Se2 has 5 Lu (2 at 2.83, 1 at 2.88 and 2 at 2.90 Å). Se3 has 3 Lu (1 at 2.70 and 2 at 2.71 Å) and 1 Cs at 3.63 Å. Se4 and Se6 have 4 Lu at 2.77 to 2.84 Å and 1 Cs at 3.88 to 4.00 Å. Se5 has 3 Lu (1 at 2.70 and 2 at 2.75 Å) and 2 Cs at 4.09 and 4.21 Å. Se7 has 4 Lu at 2.76 to 2.84 Å and 1 Cs at 4.05 Å.", "Formation energy: −1.881 eV per atom, from bcc Cs (space group Im-3m), hcp Lu (space group P6_3/mmc) and trigonal Se (space group P3_121).", "Magnetism: no moments survive from a start with parallel spins.", "Band gap (MS2): 1.67 eV, indirect, from Γ to the zone-boundary point k = (1, 0, 0). The least direct gap is 1.79 eV, at the zone-boundary point k = (1, 0, 0). Here k is in the reciprocal axes of the conventional cell."]}, "run_times": {"this_calculation": ["The learned potential PET-MAD, first guess at the structure, which DFT may not use (76 atoms): 16 s on 4 vCPUs (AMD EPYC).", "VASP, MS2 single point (76 atoms, 4 k-points, spin-polarised, light settings): 81 min on 16 vCPUs (AMD EPYC).", "VASP, MS2 single point (76 atoms, 16 k-points): 2.7 h on 32 vCPUs (AMD EPYC).", "The learned potential PET-OMat, finite-difference Hessian to precondition DFT's relaxation (76 atoms): 23 s on 4 vCPUs (AMD EPYC).", "VASP, MS2 relaxation (76 atoms, 4 k-points, 4 steps): 2.5 h on 32 vCPUs (AMD EPYC).", "VASP, MS2 single point with band energies (76 atoms, 8 k-points, bands at 20 k-points): 2.8 h on 32 vCPUs (AMD EPYC).", "Together these used 277 vCPU-hours."]}}